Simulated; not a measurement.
{"material": "amorphous Y₀.₆Dy₀.₄O₁.₂₉N₀.₁₄ on GaN", "family": "amorphous insulators on GaN and silicon carbide", "design": {"channel": "GaN", "host": "Y", "guest": "Dy", "share": 0.4, "nitrogen": 0.1}, "what": "one periodic stack of amorphous Y₀.₆Dy₀.₄O₁.₂₉N₀.₁₄ and GaN(0001), with two interfaces", "formula": "Dy17Ga120Y26H18N127O63", "method": "Quenched from the melt with the learned potential PET-MAD, and partly relaxed in r²SCAN (our DFT code) with the channel's inner planes held. The barriers use this stack's line-up, HSE06 edges for the channel, and dielectric-dependent PBE0 edges for the vibrating glass. The channel is two mirrored halves, whose backs are capped with hydrogen and face each other across a gap.", "check_against_measurements": {"summary": "Barriers for holes were compared with 18 photoemission values from three groups, mostly of simple oxides on GaN. A change of insulator within one group's values was 0.63 eV off, against 1.03 eV for predicting no change, but among the metal oxides alone it was hardly better than predicting no change. Barriers for electrons failed the same check (1.6 eV off, no better than no change), and oxynitrides, the interface's own dipole and the other properties are unchecked.", "properties": {"barrier for holes": {"bar": "missed, with an error in a change of 0.63 eV, where 0.5 was allowed and predicting no change gives 1.03", "least_change_taken_as_resolved": "0.65 eV"}}, "failed": {"barrier for electrons": "an error in a change of 1.63 eV, against a bar of 0.50 and 1.60 for predicting no change"}}, "known_limit": "Against 12 measured cases on GaN and SiC, ten of this method's conduction edges were within about 0.8 eV, as often high as low. MgO's was about 3 eV too low, and that of an oxide of Al and Ti 1.5 eV too high. So a change in the barrier for electrons between insulators was no better than predicting none. Where our DFT code holds a lanthanide's 4f shell in the core, it uses pslibrary's PAW files with an added f projector. That projector was set by agreement with VASP, so a repeat in VASP isn't wholly independent.", "caveats": ["The learned potential treated Dy as Y. DFT has Dy with its 4f shell in the core, so the edges leave out any 4f levels.", "By our own rule, a cell is partly crystallised if its cations' strongest Bragg peak is over half a perfect crystal's. Glassy ones have 0.15 to 0.4 of it, and some lie between.", "The hybrid's gaps of these glasses can miss those of real films by about 2 eV either way. Silica's is 9.9 eV against a measured 8.9 (Afanas'ev and Stesmans, 2000), and MgO's barriers on GaN are 2.3 eV for holes and 0.1 for electrons, against a measured 1.2 and 2.8 (Supardan and colleagues, 2019)."], "quench_ps": 13.8, "partly_crystallised": false, "strongest_bragg_peak_of_the_cations": 0.244, "barriers_ev": {"electrons": 1.555, "holes": -0.619}, "r2scan_gap_at_one_k_point_ev": 1.562, "largest_force_left_ev_angstrom": 0.087, "structure_from_learned_potential": {"lattice_angstrom": [[9.567, 5.524, 0.0], [-9.567, 5.524, 0.0], [0.0, 0.0, 47.693]], "sites_fractional": [["Ga", 0.9867, 0.4797, 0.5884], ["Ga", 0.1612, 0.8332, 0.5976], ["Ga", 0.0005, 0.0043, 0.5914], ["Ga", 0.166, 0.3321, 0.5867], ["Ga", 0.3282, 0.6631, 0.5918], ["Ga", 0.3361, 0.1686, 0.5872], ["Ga", 0.5053, 0.4993, 0.5808], ["Ga", 0.6704, 0.8297, 0.5882], ["Ga", 0.4996, 0.9988, 0.5863], ["Ga", 0.6889, 0.3325, 0.5876], ["Ga", 0.8313, 0.6567, 0.5909], ["Ga", 0.8316, 0.1828, 0.5848], ["N", 0.1585, 0.661, 0.5793], ["N", 0.3268, 0.9938, 0.5765], ["N", 0.1674, 0.1655, 0.5747], ["N", 0.3371, 0.5011, 0.5758], ["N", 0.4977, 0.8269, 0.5761], ["N", 0.5126, 0.3342, 0.5754], ["N", 0.6721, 0.666, 0.574], ["N", 0.833, 0.0065, 0.5768], ["N", 0.6593, 0.1612, 0.5713], ["N", 0.8376, 0.5037, 0.5727], ["N", 0.9964, 0.8326, 0.5789], ["N", 0.0078, 0.333, 0.571], ["Ga", 0.1647, 0.6666, 0.5362], ["Ga", 0.331, 0.9975, 0.5349], ["Ga", 0.1658, 0.1659, 0.5339], ["Ga", 0.332, 0.5008, 0.5334], ["Ga", 0.4993, 0.8319, 0.5345], ["Ga", 0.5019, 0.3313, 0.5333], ["Ga", 0.6698, 0.6683, 0.5329], ["Ga", 0.8343, 0.0014, 0.5346], ["Ga", 0.6654, 0.166, 0.5318], ["Ga", 0.834, 0.5011, 0.533], ["Ga", 0.0007, 0.8332, 0.5362], ["Ga", 0.001, 0.3341, 0.5318], ["N", 0.0, 0.5, 0.5204], ["N", 0.1667, 0.8333, 0.5204], ["N", 0.0, 0.0, 0.5204], ["N", 0.1667, 0.3333, 0.5204], ["N", 0.3333, 0.6667, 0.5204], ["N", 0.3333, 0.1667, 0.5204], ["N", 0.5, 0.5, 0.5204], ["N", 0.6667, 0.8333, 0.5204], ["N", 0.5, 0.0, 0.5204], ["N", 0.6667, 0.3333, 0.5204], ["N", 0.8333, 0.6667, 0.5204], ["N", 0.8333, 0.1667, 0.5204], ["Ga", 0.0, 0.5, 0.4794], ["Ga", 0.1667, 0.8333, 0.4794], ["Ga", 0.0, 0.0, 0.4794], ["Ga", 0.1667, 0.3333, 0.4794], ["Ga", 0.3333, 0.6667, 0.4794], ["Ga", 0.3333, 0.1667, 0.4794], ["Ga", 0.5, 0.5, 0.4794], ["Ga", 0.6667, 0.8333, 0.4794], ["Ga", 0.5, 0.0, 0.4794], ["Ga", 0.6667, 0.3333, 0.4794], ["Ga", 0.8333, 0.6667, 0.4794], ["Ga", 0.8333, 0.1667, 0.4794], ["N", 0.1667, 0.6667, 0.466], ["N", 0.3333, 1.0, 0.466], ["N", 0.1667, 0.1667, 0.466], ["N", 0.3333, 0.5, 0.466], ["N", 0.5, 0.8333, 0.466], ["N", 0.5, 0.3333, 0.466], ["N", 0.6667, 0.6667, 0.466], ["N", 0.8333, 1.0, 0.466], ["N", 0.6667, 0.1667, 0.466], ["N", 0.8333, 0.5, 0.466], ["N", 0.0, 0.8333, 0.466], ["N", 1.0, 0.3333, 0.466], ["Ga", 0.1667, 0.6667, 0.4249], ["Ga", 0.3333, 1.0, 0.4249], ["Ga", 0.1667, 0.1667, 0.4249], ["Ga", 0.3333, 0.5, 0.4249], ["Ga", 0.5, 0.8333, 0.4249], ["Ga", 0.5, 0.3333, 0.4249], ["Ga", 0.6667, 0.6667, 0.4249], ["Ga", 0.8333, 1.0, 0.4249], ["Ga", 0.6667, 0.1667, 0.4249], ["Ga", 0.8333, 0.5, 0.4249], ["Ga", 0.0, 0.8333, 0.4249], ["Ga", 1.0, 0.3333, 0.4249], ["N", 0.0, 0.5, 0.4115], ["N", 0.1667, 0.8333, 0.4115], ["N", 0.0, 0.0, 0.4115], ["N", 0.1667, 0.3333, 0.4115], ["N", 0.3333, 0.6667, 0.4115], ["N", 0.3333, 0.1667, 0.4115], ["N", 0.5, 0.5, 0.4115], ["N", 0.6667, 0.8333, 0.4115], ["N", 0.5, 0.0, 0.4115], ["N", 0.6667, 0.3333, 0.4115], ["N", 0.8333, 0.6667, 0.4115], ["N", 0.8333, 0.1667, 0.4115], ["Ga", 0.0, 0.5, 0.3705], ["Ga", 0.1667, 0.8333, 0.3705], ["Ga", 0.0, 0.0, 0.3705], ["Ga", 0.1667, 0.3333, 0.3705], ["Ga", 0.3333, 0.6667, 0.3705], ["Ga", 0.3333, 0.1667, 0.3705], ["Ga", 0.5, 0.5, 0.3705], ["Ga", 0.6667, 0.8333, 0.3705], ["Ga", 0.5, 0.0, 0.3705], ["Ga", 0.6667, 0.3333, 0.3705], ["Ga", 0.8333, 0.6667, 0.3705], ["Ga", 0.8333, 0.1667, 0.3705], ["N", 0.1667, 0.6667, 0.3571], ["N", 0.3333, 1.0, 0.3571], ["N", 0.1667, 0.1667, 0.3571], ["N", 0.3333, 0.5, 0.3571], ["N", 0.5, 0.8333, 0.3571], ["N", 0.5, 0.3333, 0.3571], ["N", 0.6667, 0.6667, 0.3571], ["N", 0.8333, 1.0, 0.3571], ["N", 0.6667, 0.1667, 0.3571], ["N", 0.8333, 0.5, 0.3571], ["N", 0.0, 0.8333, 0.3571], ["N", 1.0, 0.3333, 0.3571], ["H", 0.3333, 1.0, 0.3357], ["H", 0.1667, 0.1667, 0.3357], ["H", 0.3333, 0.5, 0.3357], ["H", 0.5, 0.8333, 0.3357], ["H", 0.6667, 0.6667, 0.3357], ["H", 0.6667, 0.1667, 0.3357], ["H", 0.8333, 0.5, 0.3357], ["H", 0.0, 0.8333, 0.3357], ["H", 1.0, 0.3333, 0.3357], ["Ga", 0.0037, 0.5104, 0.9978], ["Ga", 0.1655, 0.8372, 0.0076], ["Ga", 0.0045, 0.0046, 0.9984], ["Ga", 0.1653, 0.3397, 0.0072], ["Ga", 0.3366, 0.6706, 0.0002], ["Ga", 0.3384, 0.1742, 0.007], ["Ga", 0.5016, 0.5077, 0.9983], ["Ga", 0.6718, 0.8429, 0.0003], ["Ga", 0.4943, 0.9993, 0.9962], ["Ga", 0.6701, 0.3283, 0.9941], ["Ga", 0.8258, 0.6619, 0.997], ["Ga", 0.8386, 0.1773, 0.0016], ["N", 0.1706, 0.673, 0.0141], ["N", 0.3324, 0.005, 0.0147], ["N", 0.1692, 0.1721, 0.0139], ["N", 0.335, 0.5033, 0.0142], ["N", 0.5011, 0.8389, 0.013], ["N", 0.5065, 0.34, 0.0119], ["N", 0.6665, 0.6722, 0.0133], ["N", 0.8415, 0.0083, 0.0135], ["N", 0.6624, 0.1631, 0.0123], ["N", 0.8313, 0.4984, 0.0119], ["N", 0.9956, 0.8334, 0.0124], ["N", 0.0043, 0.347, 0.0155], ["Ga", 0.1666, 0.6646, 0.0552], ["Ga", 0.3356, 0.0005, 0.0561], ["Ga", 0.1653, 0.1657, 0.056], ["Ga", 0.3359, 0.5023, 0.0553], ["Ga", 0.5009, 0.835, 0.0538], ["Ga", 0.5047, 0.3373, 0.0542], ["Ga", 0.6672, 0.6679, 0.0539], ["Ga", 0.8337, 0.0008, 0.0543], ["Ga", 0.6652, 0.1663, 0.0533], ["Ga", 0.8326, 0.4994, 0.0528], ["Ga", 0.9964, 0.8323, 0.0546], ["Ga", 0.9987, 0.335, 0.0559], ["N", 0.0, 0.5, 0.0679], ["N", 0.1667, 0.8333, 0.0679], ["N", 0.0, 0.0, 0.0679], ["N", 0.1667, 0.3333, 0.0679], ["N", 0.3333, 0.6667, 0.0679], ["N", 0.3333, 0.1667, 0.0679], ["N", 0.5, 0.5, 0.0679], ["N", 0.6667, 0.8333, 0.0679], ["N", 0.5, 0.0, 0.0679], ["N", 0.6667, 0.3333, 0.0679], ["N", 0.8333, 0.6667, 0.0679], ["N", 0.8333, 0.1667, 0.0679], ["Ga", 0.0, 0.5, 0.1089], ["Ga", 0.1667, 0.8333, 0.1089], ["Ga", 0.0, 0.0, 0.1089], ["Ga", 0.1667, 0.3333, 0.1089], ["Ga", 0.3333, 0.6667, 0.1089], ["Ga", 0.3333, 0.1667, 0.1089], ["Ga", 0.5, 0.5, 0.1089], ["Ga", 0.6667, 0.8333, 0.1089], ["Ga", 0.5, 0.0, 0.1089], ["Ga", 0.6667, 0.3333, 0.1089], ["Ga", 0.8333, 0.6667, 0.1089], ["Ga", 0.8333, 0.1667, 0.1089], ["N", 0.1667, 0.6667, 0.1223], ["N", 0.3333, 1.0, 0.1223], ["N", 0.1667, 0.1667, 0.1223], ["N", 0.3333, 0.5, 0.1223], ["N", 0.5, 0.8333, 0.1223], ["N", 0.5, 0.3333, 0.1223], ["N", 0.6667, 0.6667, 0.1223], ["N", 0.8333, 1.0, 0.1223], ["N", 0.6667, 0.1667, 0.1223], ["N", 0.8333, 0.5, 0.1223], ["N", 0.0, 0.8333, 0.1223], ["N", 1.0, 0.3333, 0.1223], ["Ga", 0.1667, 0.6667, 0.1634], ["Ga", 0.3333, 1.0, 0.1634], ["Ga", 0.1667, 0.1667, 0.1634], ["Ga", 0.3333, 0.5, 0.1634], ["Ga", 0.5, 0.8333, 0.1634], ["Ga", 0.5, 0.3333, 0.1634], ["Ga", 0.6667, 0.6667, 0.1634], ["Ga", 0.8333, 1.0, 0.1634], ["Ga", 0.6667, 0.1667, 0.1634], ["Ga", 0.8333, 0.5, 0.1634], ["Ga", 0.0, 0.8333, 0.1634], ["Ga", 1.0, 0.3333, 0.1634], ["N", 0.0, 0.5, 0.1768], ["N", 0.1667, 0.8333, 0.1768], ["N", 0.0, 0.0, 0.1768], ["N", 0.1667, 0.3333, 0.1768], ["N", 0.3333, 0.6667, 0.1768], ["N", 0.3333, 0.1667, 0.1768], ["N", 0.5, 0.5, 0.1768], ["N", 0.6667, 0.8333, 0.1768], ["N", 0.5, 0.0, 0.1768], ["N", 0.6667, 0.3333, 0.1768], ["N", 0.8333, 0.6667, 0.1768], ["N", 0.8333, 0.1667, 0.1768], ["Ga", 0.0, 0.5, 0.2178], ["Ga", 0.1667, 0.8333, 0.2178], ["Ga", 0.0, 0.0, 0.2178], ["Ga", 0.1667, 0.3333, 0.2178], ["Ga", 0.3333, 0.6667, 0.2178], ["Ga", 0.3333, 0.1667, 0.2178], ["Ga", 0.5, 0.5, 0.2178], ["Ga", 0.6667, 0.8333, 0.2178], ["Ga", 0.5, 0.0, 0.2178], ["Ga", 0.6667, 0.3333, 0.2178], ["Ga", 0.8333, 0.6667, 0.2178], ["Ga", 0.8333, 0.1667, 0.2178], ["N", 0.1667, 0.6667, 0.2312], ["N", 0.3333, 1.0, 0.2312], ["N", 0.1667, 0.1667, 0.2312], ["N", 0.3333, 0.5, 0.2312], ["N", 0.5, 0.8333, 0.2312], ["N", 0.5, 0.3333, 0.2312], ["N", 0.6667, 0.6667, 0.2312], ["N", 0.8333, 1.0, 0.2312], ["N", 0.6667, 0.1667, 0.2312], ["N", 0.8333, 0.5, 0.2312], ["N", 0.0, 0.8333, 0.2312], ["N", 1.0, 0.3333, 0.2312], ["H", 0.3333, 1.0, 0.2526], ["H", 0.1667, 0.1667, 0.2526], ["H", 0.3333, 0.5, 0.2526], ["H", 0.5, 0.8333, 0.2526], ["H", 0.6667, 0.6667, 0.2526], ["H", 0.6667, 0.1667, 0.2526], ["H", 0.8333, 0.5, 0.2526], ["H", 0.0, 0.8333, 0.2526], ["H", 1.0, 0.3333, 0.2526], ["O", 0.3343, 0.663, 0.9624], ["Dy", 0.9766, 0.3821, 0.8223], ["Y", 0.4314, 0.864, 0.7752], ["O", 0.0359, 0.0312, 0.9611], ["Y", 0.4127, 0.2492, 0.8687], ["O", 0.8434, 0.2461, 0.6755], ["Dy", 0.1825, 0.4199, 0.885], ["N", 0.6442, 0.28, 0.7341], ["O", 0.0541, 0.9692, 0.719], ["O", 0.6503, 0.9152, 0.6852], ["O", 0.0954, 0.2412, 0.6815], ["O", 0.4178, 0.6735, 0.7611], ["O", 0.4375, 0.8487, 0.9133], ["Dy", 0.1939, 0.6881, 0.6633], ["Y", 0.536, 0.0892, 0.9217], ["O", 0.9312, 0.9767, 0.7707], ["O", 0.484, 0.4928, 0.6683], ["O", 0.2076, 0.0749, 0.8763], ["Dy", 0.8669, 0.0556, 0.9408], ["O", 0.5872, 0.4665, 0.8533], ["O", 0.5112, 0.9549, 0.7352], ["Y", 0.6453, 0.1073, 0.7005], ["N", 0.1904, 0.5257, 0.8069], ["Dy", 0.6096, 0.4515, 0.9339], ["O", 0.4753, 0.4231, 0.7943], ["N", 0.3039, 0.1634, 0.6823], ["O", 0.2479, 0.1164, 0.7655], ["O", 0.8301, 0.5179, 0.9109], ["Y", 0.7013, 0.6606, 0.6591], ["Y", 0.0504, 0.9131, 0.8516], ["O", 0.7382, 0.5194, 0.6891], ["O", 0.4354, 0.3779, 0.7354], ["Dy", 0.6526, 0.681, 0.8656], ["O", 0.9109, 0.2041, 0.7961], ["O", 0.116, 0.8606, 0.9252], ["O", 0.6419, 0.734, 0.7256], ["O", 0.536, 0.0241, 0.6242], ["Y", 0.7821, 0.936, 0.8085], ["O", 0.661, 0.7024, 0.8166], ["Dy", 0.8715, 0.3662, 0.935], ["O", 0.1502, 0.7693, 0.8576], ["N", 0.8433, 0.3232, 0.6145], ["Dy", 0.3913, 0.0639, 0.6509], ["O", 0.4917, 0.0895, 0.8718], ["O", 0.4222, 0.9751, 0.961], ["O", 0.8987, 0.2291, 0.966], ["O", 0.4889, 0.5154, 0.9606], ["O", 0.6372, 0.6501, 0.9107], ["O", 0.8641, 0.8411, 0.6788], ["Y", 0.4589, 0.7617, 0.7129], ["O", 0.2371, 0.5824, 0.7099], ["Y", 0.8028, 0.4103, 0.6561], ["Y", 0.4814, 0.2599, 0.7679], ["Y", 0.8272, 0.9294, 0.7169], ["O", 0.9191, 0.5436, 0.826], ["Y", 0.9682, 0.5735, 0.8741], ["O", 0.7494, 0.5705, 0.7665], ["Y", 0.0882, 0.1786, 0.7871], ["O", 0.1712, 0.6108, 0.8992], ["O", 0.8743, 0.7255, 0.8706], ["O", 0.6327, 0.2665, 0.8028], ["O", 0.7964, 0.6507, 0.9599], ["O", 0.332, 0.6731, 0.6309], ["Dy", 0.1699, 0.0885, 0.9198], ["O", 0.351, 0.2041, 0.6246], ["O", 0.6413, 0.0051, 0.7904], ["O", 0.2788, 0.3477, 0.8524], ["Y", 0.0853, 0.8984, 0.7619], ["Dy", 0.0714, 0.9599, 0.6656], ["Y", 0.206, 0.1942, 0.7212], ["Dy", 0.1836, 0.5349, 0.7582], ["Y", 0.3575, 0.803, 0.8704], ["O", 0.9694, 0.0489, 0.8354], ["O", 0.9073, 0.9561, 0.9038], ["Dy", 0.5187, 0.7171, 0.9374], ["O", 0.4231, 0.6463, 0.8633], ["N", 0.6654, 0.3033, 0.9552], ["Dy", 0.2177, 0.7391, 0.9375], ["O", 0.1352, 0.3125, 0.7489], ["O", 0.0024, 0.0384, 0.6297], ["Y", 0.5244, 0.3452, 0.6964], ["O", 0.1446, 0.3479, 0.6247], ["O", 0.6688, 0.7907, 0.6259], ["N", 0.9722, 0.3543, 0.8677], ["O", 0.7557, 0.1381, 0.9136], ["Y", 0.7052, 0.5073, 0.8129], ["O", 0.0818, 0.2339, 0.9114], ["O", 0.9942, 0.5232, 0.681], ["Y", 0.5828, 0.0758, 0.8315], ["Y", 0.8863, 0.7519, 0.9201], ["Y", 0.8201, 0.5024, 0.7305], ["Dy", 0.9499, 0.198, 0.6439], ["Y", 0.7671, 0.2002, 0.7632], ["O", 0.9519, 0.4267, 0.7475], ["Y", 0.5334, 0.8547, 0.6452], ["O", 0.6843, 0.8762, 0.962], ["O", 0.4241, 0.249, 0.9145], ["O", 0.8304, 0.1328, 0.7265], ["Y", 0.8873, 0.114, 0.875], ["Y", 0.5567, 0.5817, 0.758], ["O", 0.3893, 0.87, 0.6776], ["Dy", 0.1462, 0.7229, 0.8129], ["O", 0.3859, 0.8815, 0.8214], ["O", 0.0321, 0.5485, 0.9605], ["N", 0.1684, 0.8546, 0.638], ["O", 0.0688, 0.8669, 0.8071], ["Dy", 0.2927, 0.324, 0.6525], ["O", 0.6966, 0.9805, 0.8495], ["O", 0.5922, 0.2273, 0.6696], ["Dy", 0.3826, 0.5184, 0.8244], ["O", 0.194, 0.7631, 0.7668], ["O", 0.7897, 0.5821, 0.6273], ["Y", 0.0154, 0.3578, 0.7063]]}, "structure_after_r2scan": {"lattice_angstrom": [[9.567, 5.524, 0.0], [-9.567, 5.524, 0.0], [0.0, 0.0, 47.693]], "sites_fractional": [["Ga", 0.9841, 0.476, 0.5884], ["Ga", 0.1583, 0.8297, 0.597], ["Ga", 0.9999, 0.0014, 0.5914], ["Ga", 0.1641, 0.3293, 0.5872], ["Ga", 0.3266, 0.6605, 0.5908], ["Ga", 0.3351, 0.1654, 0.5875], ["Ga", 0.5046, 0.4973, 0.5817], ["Ga", 0.6681, 0.826, 0.5885], ["Ga", 0.4987, 0.9967, 0.5865], ["Ga", 0.6871, 0.3311, 0.5882], ["Ga", 0.8283, 0.6527, 0.5911], ["Ga", 0.8301, 0.1805, 0.5853], ["N", 0.1567, 0.6584, 0.5787], ["N", 0.3263, 0.9918, 0.5763], ["N", 0.1668, 0.1635, 0.5748], ["N", 0.3355, 0.4979, 0.5756], ["N", 0.4972, 0.8251, 0.5757], ["N", 0.5105, 0.3317, 0.5755], ["N", 0.6708, 0.6636, 0.5739], ["N", 0.8316, 0.0038, 0.5771], ["N", 0.6584, 0.1597, 0.5716], ["N", 0.8359, 0.5007, 0.5727], ["N", 0.9938, 0.8295, 0.5786], ["N", 0.0062, 0.33, 0.5711], ["Ga", 0.1641, 0.6662, 0.5362], ["Ga", 0.3309, 0.9973, 0.535], ["Ga", 0.1657, 0.1658, 0.5342], ["Ga", 0.3319, 0.5003, 0.5337], ["Ga", 0.4995, 0.832, 0.5346], ["Ga", 0.502, 0.3313, 0.5337], ["Ga", 0.6696, 0.6679, 0.5332], ["Ga", 0.8341, 0.0012, 0.535], ["Ga", 0.6653, 0.166, 0.5322], ["Ga", 0.8339, 0.5009, 0.5332], ["Ga", 1.0, 0.8326, 0.5363], ["Ga", 0.001, 0.3339, 0.5321], ["N", 0.0, 0.5, 0.5204], ["N", 0.1667, 0.8333, 0.5204], ["N", 0.0, 0.0, 0.5204], ["N", 0.1667, 0.3333, 0.5204], ["N", 0.3333, 0.6667, 0.5204], ["N", 0.3333, 0.1667, 0.5204], ["N", 0.5, 0.5, 0.5204], ["N", 0.6667, 0.8333, 0.5204], ["N", 0.5, 0.0, 0.5204], ["N", 0.6667, 0.3333, 0.5204], ["N", 0.8333, 0.6667, 0.5204], ["N", 0.8333, 0.1667, 0.5204], ["Ga", 0.0, 0.5, 0.4794], ["Ga", 0.1667, 0.8333, 0.4794], ["Ga", 0.0, 0.0, 0.4794], ["Ga", 0.1667, 0.3333, 0.4794], ["Ga", 0.3333, 0.6667, 0.4794], ["Ga", 0.3333, 0.1667, 0.4794], ["Ga", 0.5, 0.5, 0.4794], ["Ga", 0.6667, 0.8333, 0.4794], ["Ga", 0.5, 0.0, 0.4794], ["Ga", 0.6667, 0.3333, 0.4794], ["Ga", 0.8333, 0.6667, 0.4794], ["Ga", 0.8333, 0.1667, 0.4794], ["N", 0.1667, 0.6667, 0.466], ["N", 0.3333, 1.0, 0.466], ["N", 0.1667, 0.1667, 0.466], ["N", 0.3333, 0.5, 0.466], ["N", 0.5, 0.8333, 0.466], ["N", 0.5, 0.3333, 0.466], ["N", 0.6667, 0.6667, 0.466], ["N", 0.8333, 1.0, 0.466], ["N", 0.6667, 0.1667, 0.466], ["N", 0.8333, 0.5, 0.466], ["N", 0.0, 0.8333, 0.466], ["N", 1.0, 0.3333, 0.466], ["Ga", 0.1667, 0.6667, 0.4249], ["Ga", 0.3333, 1.0, 0.4249], ["Ga", 0.1667, 0.1667, 0.4249], ["Ga", 0.3333, 0.5, 0.4249], ["Ga", 0.5, 0.8333, 0.4249], ["Ga", 0.5, 0.3333, 0.4249], ["Ga", 0.6667, 0.6667, 0.4249], ["Ga", 0.8333, 1.0, 0.4249], ["Ga", 0.6667, 0.1667, 0.4249], ["Ga", 0.8333, 0.5, 0.4249], ["Ga", 0.0, 0.8333, 0.4249], ["Ga", 1.0, 0.3333, 0.4249], ["N", 0.0, 0.5, 0.4115], ["N", 0.1667, 0.8333, 0.4115], ["N", 0.0, 0.0, 0.4115], ["N", 0.1667, 0.3333, 0.4115], ["N", 0.3333, 0.6667, 0.4115], ["N", 0.3333, 0.1667, 0.4115], ["N", 0.5, 0.5, 0.4115], ["N", 0.6667, 0.8333, 0.4115], ["N", 0.5, 0.0, 0.4115], ["N", 0.6667, 0.3333, 0.4115], ["N", 0.8333, 0.6667, 0.4115], ["N", 0.8333, 0.1667, 0.4115], ["Ga", 0.0, 0.5, 0.3705], ["Ga", 0.1667, 0.8333, 0.3705], ["Ga", 0.0, 0.0, 0.3705], ["Ga", 0.1667, 0.3333, 0.3705], ["Ga", 0.3333, 0.6667, 0.3705], ["Ga", 0.3333, 0.1667, 0.3705], ["Ga", 0.5, 0.5, 0.3705], ["Ga", 0.6667, 0.8333, 0.3705], ["Ga", 0.5, 0.0, 0.3705], ["Ga", 0.6667, 0.3333, 0.3705], ["Ga", 0.8333, 0.6667, 0.3705], ["Ga", 0.8333, 0.1667, 0.3705], ["N", 0.1667, 0.6667, 0.3571], ["N", 0.3333, 1.0, 0.3571], ["N", 0.1667, 0.1667, 0.3571], ["N", 0.3333, 0.5, 0.3571], ["N", 0.5, 0.8333, 0.3571], ["N", 0.5, 0.3333, 0.3571], ["N", 0.6667, 0.6667, 0.3571], ["N", 0.8333, 1.0, 0.3571], ["N", 0.6667, 0.1667, 0.3571], ["N", 0.8333, 0.5, 0.3571], ["N", 0.0, 0.8333, 0.3571], ["N", 1.0, 0.3333, 0.3571], ["H", 0.3333, 1.0, 0.3357], ["H", 0.1667, 0.1667, 0.3357], ["H", 0.3333, 0.5, 0.3357], ["H", 0.5, 0.8333, 0.3357], ["H", 0.6667, 0.6667, 0.3357], ["H", 0.6667, 0.1667, 0.3357], ["H", 0.8333, 0.5, 0.3357], ["H", 0.0, 0.8333, 0.3357], ["H", 1.0, 0.3333, 0.3357], ["Ga", 0.0029, 0.5085, 0.9977], ["Ga", 0.1664, 0.8371, 0.0064], ["Ga", 0.003, 0.0021, 0.9982], ["Ga", 0.1643, 0.338, 0.0061], ["Ga", 0.3363, 0.6694, 0.9999], ["Ga", 0.3382, 0.1729, 0.0063], ["Ga", 0.5005, 0.5057, 0.9979], ["Ga", 0.6704, 0.8406, 0.9997], ["Ga", 0.4935, 0.998, 0.9961], ["Ga", 0.6704, 0.3268, 0.9938], ["Ga", 0.8248, 0.6598, 0.9969], ["Ga", 0.8382, 0.1753, 0.0011], ["N", 0.1703, 0.6721, 0.0138], ["N", 0.3325, 0.0044, 0.0149], ["N", 0.1684, 0.1706, 0.0136], ["N", 0.334, 0.5015, 0.014], ["N", 0.5011, 0.8377, 0.013], ["N", 0.5062, 0.3391, 0.0119], ["N", 0.6655, 0.6707, 0.0131], ["N", 0.84, 0.0059, 0.0133], ["N", 0.6626, 0.1615, 0.0123], ["N", 0.8316, 0.4975, 0.012], ["N", 0.9958, 0.8319, 0.0123], ["N", 0.0037, 0.3452, 0.0153], ["Ga", 0.1666, 0.665, 0.0548], ["Ga", 0.3352, 0.0003, 0.0559], ["Ga", 0.1654, 0.1659, 0.0555], ["Ga", 0.3355, 0.5018, 0.0548], ["Ga", 0.501, 0.835, 0.0536], ["Ga", 0.5047, 0.3372, 0.0538], ["Ga", 0.667, 0.6678, 0.0535], ["Ga", 0.8334, 0.0004, 0.0539], ["Ga", 0.6652, 0.1662, 0.0531], ["Ga", 0.8325, 0.4991, 0.0527], ["Ga", 0.9965, 0.832, 0.0542], ["Ga", 0.9988, 0.3351, 0.0555], ["N", 0.0, 0.5, 0.0679], ["N", 0.1667, 0.8333, 0.0679], ["N", 0.0, 0.0, 0.0679], ["N", 0.1667, 0.3333, 0.0679], ["N", 0.3333, 0.6667, 0.0679], ["N", 0.3333, 0.1667, 0.0679], ["N", 0.5, 0.5, 0.0679], ["N", 0.6667, 0.8333, 0.0679], ["N", 0.5, 0.0, 0.0679], ["N", 0.6667, 0.3333, 0.0679], ["N", 0.8333, 0.6667, 0.0679], ["N", 0.8333, 0.1667, 0.0679], ["Ga", 0.0, 0.5, 0.1089], ["Ga", 0.1667, 0.8333, 0.1089], ["Ga", 0.0, 0.0, 0.1089], ["Ga", 0.1667, 0.3333, 0.1089], ["Ga", 0.3333, 0.6667, 0.1089], ["Ga", 0.3333, 0.1667, 0.1089], ["Ga", 0.5, 0.5, 0.1089], ["Ga", 0.6667, 0.8333, 0.1089], ["Ga", 0.5, 0.0, 0.1089], ["Ga", 0.6667, 0.3333, 0.1089], ["Ga", 0.8333, 0.6667, 0.1089], ["Ga", 0.8333, 0.1667, 0.1089], ["N", 0.1667, 0.6667, 0.1223], ["N", 0.3333, 1.0, 0.1223], ["N", 0.1667, 0.1667, 0.1223], ["N", 0.3333, 0.5, 0.1223], ["N", 0.5, 0.8333, 0.1223], ["N", 0.5, 0.3333, 0.1223], ["N", 0.6667, 0.6667, 0.1223], ["N", 0.8333, 1.0, 0.1223], ["N", 0.6667, 0.1667, 0.1223], ["N", 0.8333, 0.5, 0.1223], ["N", 0.0, 0.8333, 0.1223], ["N", 1.0, 0.3333, 0.1223], ["Ga", 0.1667, 0.6667, 0.1634], ["Ga", 0.3333, 1.0, 0.1634], ["Ga", 0.1667, 0.1667, 0.1634], ["Ga", 0.3333, 0.5, 0.1634], ["Ga", 0.5, 0.8333, 0.1634], ["Ga", 0.5, 0.3333, 0.1634], ["Ga", 0.6667, 0.6667, 0.1634], ["Ga", 0.8333, 1.0, 0.1634], ["Ga", 0.6667, 0.1667, 0.1634], ["Ga", 0.8333, 0.5, 0.1634], ["Ga", 0.0, 0.8333, 0.1634], ["Ga", 1.0, 0.3333, 0.1634], ["N", 0.0, 0.5, 0.1768], ["N", 0.1667, 0.8333, 0.1768], ["N", 0.0, 0.0, 0.1768], ["N", 0.1667, 0.3333, 0.1768], ["N", 0.3333, 0.6667, 0.1768], ["N", 0.3333, 0.1667, 0.1768], ["N", 0.5, 0.5, 0.1768], ["N", 0.6667, 0.8333, 0.1768], ["N", 0.5, 0.0, 0.1768], ["N", 0.6667, 0.3333, 0.1768], ["N", 0.8333, 0.6667, 0.1768], ["N", 0.8333, 0.1667, 0.1768], ["Ga", 0.0, 0.5, 0.2178], ["Ga", 0.1667, 0.8333, 0.2178], ["Ga", 0.0, 0.0, 0.2178], ["Ga", 0.1667, 0.3333, 0.2178], ["Ga", 0.3333, 0.6667, 0.2178], ["Ga", 0.3333, 0.1667, 0.2178], ["Ga", 0.5, 0.5, 0.2178], ["Ga", 0.6667, 0.8333, 0.2178], ["Ga", 0.5, 0.0, 0.2178], ["Ga", 0.6667, 0.3333, 0.2178], ["Ga", 0.8333, 0.6667, 0.2178], ["Ga", 0.8333, 0.1667, 0.2178], ["N", 0.1667, 0.6667, 0.2312], ["N", 0.3333, 1.0, 0.2312], ["N", 0.1667, 0.1667, 0.2312], ["N", 0.3333, 0.5, 0.2312], ["N", 0.5, 0.8333, 0.2312], ["N", 0.5, 0.3333, 0.2312], ["N", 0.6667, 0.6667, 0.2312], ["N", 0.8333, 1.0, 0.2312], ["N", 0.6667, 0.1667, 0.2312], ["N", 0.8333, 0.5, 0.2312], ["N", 0.0, 0.8333, 0.2312], ["N", 1.0, 0.3333, 0.2312], ["H", 0.3333, 1.0, 0.2526], ["H", 0.1667, 0.1667, 0.2526], ["H", 0.3333, 0.5, 0.2526], ["H", 0.5, 0.8333, 0.2526], ["H", 0.6667, 0.6667, 0.2526], ["H", 0.6667, 0.1667, 0.2526], ["H", 0.8333, 0.5, 0.2526], ["H", 0.0, 0.8333, 0.2526], ["H", 1.0, 0.3333, 0.2526], ["O", 0.3342, 0.6599, 0.9625], ["Dy", 0.9718, 0.3725, 0.8222], ["Y", 0.4224, 0.8501, 0.7751], ["O", 0.0335, 0.0251, 0.9609], ["Y", 0.4095, 0.242, 0.8689], ["O", 0.8339, 0.234, 0.676], ["Dy", 0.1806, 0.4133, 0.8853], ["N", 0.6365, 0.2691, 0.7344], ["O", 0.044, 0.9554, 0.719], ["O", 0.6389, 0.9018, 0.6856], ["O", 0.0865, 0.2279, 0.6814], ["O", 0.411, 0.6615, 0.7608], ["O", 0.4339, 0.8428, 0.9135], ["Dy", 0.1853, 0.6789, 0.6608], ["Y", 0.5322, 0.0815, 0.9211], ["O", 0.9209, 0.9597, 0.7716], ["O", 0.477, 0.4803, 0.6682], ["O", 0.2039, 0.0682, 0.8759], ["Dy", 0.8655, 0.0498, 0.94], ["O", 0.585, 0.4565, 0.854], ["O", 0.4987, 0.9374, 0.7349], ["Y", 0.6363, 0.0952, 0.7016], ["N", 0.1861, 0.5155, 0.8077], ["Dy", 0.6075, 0.4448, 0.9334], ["O", 0.4696, 0.412, 0.7949], ["N", 0.2973, 0.1533, 0.6828], ["O", 0.2377, 0.1023, 0.7654], ["O", 0.8263, 0.5101, 0.9111], ["Y", 0.694, 0.65, 0.6599], ["Y", 0.0464, 0.903, 0.8518], ["O", 0.7336, 0.5098, 0.6893], ["O", 0.4284, 0.3665, 0.7361], ["Dy", 0.6474, 0.6678, 0.8655], ["O", 0.9025, 0.1905, 0.7966], ["O", 0.1127, 0.8534, 0.9252], ["O", 0.6319, 0.7151, 0.7243], ["O", 0.5304, 0.0167, 0.6244], ["Y", 0.7732, 0.9256, 0.809], ["O", 0.649, 0.6906, 0.8169], ["Dy", 0.8694, 0.3589, 0.9346], ["O", 0.145, 0.7597, 0.858], ["N", 0.8419, 0.3203, 0.6145], ["Dy", 0.3846, 0.0547, 0.6519], ["O", 0.487, 0.0804, 0.872], ["O", 0.4171, 0.972, 0.9613], ["O", 0.9015, 0.2246, 0.9657], ["O", 0.4857, 0.5093, 0.9601], ["O", 0.6373, 0.6445, 0.911], ["O", 0.8556, 0.8373, 0.6778], ["Y", 0.4471, 0.7443, 0.7128], ["O", 0.2285, 0.5613, 0.7114], ["Y", 0.7957, 0.3983, 0.6567], ["Y", 0.4714, 0.2478, 0.7683], ["Y", 0.8156, 0.9152, 0.7168], ["O", 0.9148, 0.5344, 0.8261], ["Y", 0.9639, 0.5639, 0.874], ["O", 0.7447, 0.5619, 0.7671], ["Y", 0.0778, 0.1601, 0.7882], ["O", 0.1689, 0.6037, 0.8996], ["O", 0.8695, 0.7158, 0.8707], ["O", 0.6259, 0.2559, 0.8029], ["O", 0.7933, 0.6438, 0.9599], ["O", 0.3269, 0.6684, 0.6295], ["Dy", 0.1653, 0.0808, 0.9192], ["O", 0.351, 0.1976, 0.6249], ["O", 0.6318, 0.9927, 0.7904], ["O", 0.2784, 0.3416, 0.8534], ["Y", 0.0744, 0.8823, 0.7622], ["Dy", 0.0653, 0.9527, 0.6659], ["Y", 0.1969, 0.1806, 0.7221], ["Dy", 0.1761, 0.5189, 0.7588], ["Y", 0.353, 0.7933, 0.8704], ["O", 0.9665, 0.0391, 0.835], ["O", 0.9105, 0.9512, 0.9036], ["Dy", 0.5153, 0.7111, 0.9365], ["O", 0.4205, 0.6378, 0.8643], ["N", 0.6655, 0.2985, 0.9553], ["Dy", 0.2133, 0.731, 0.9371], ["O", 0.125, 0.2968, 0.7499], ["O", 0.0033, 0.0348, 0.6297], ["Y", 0.5179, 0.3353, 0.6972], ["O", 0.1397, 0.3412, 0.6251], ["O", 0.6596, 0.7801, 0.6258], ["N", 0.9722, 0.3482, 0.8677], ["O", 0.7533, 0.1321, 0.9137], ["Y", 0.6984, 0.4939, 0.8129], ["O", 0.0778, 0.2269, 0.9117], ["O", 0.9927, 0.5111, 0.6795], ["Y", 0.5764, 0.0664, 0.8312], ["Y", 0.883, 0.7445, 0.9197], ["Y", 0.8114, 0.4896, 0.7315], ["Dy", 0.9462, 0.1904, 0.6448], ["Y", 0.7604, 0.189, 0.7637], ["O", 0.9446, 0.4149, 0.7477], ["Y", 0.5269, 0.8465, 0.6456], ["O", 0.6812, 0.8702, 0.9613], ["O", 0.4216, 0.2413, 0.9145], ["O", 0.8205, 0.1186, 0.7269], ["Y", 0.888, 0.1083, 0.8743], ["Y", 0.5507, 0.5717, 0.7586], ["O", 0.3763, 0.8531, 0.6771], ["Dy", 0.1423, 0.7124, 0.8134], ["O", 0.3798, 0.8685, 0.8221], ["O", 0.0294, 0.5422, 0.9603], ["N", 0.1594, 0.8466, 0.6371], ["O", 0.0705, 0.8618, 0.8076], ["Dy", 0.2859, 0.311, 0.6531], ["O", 0.6962, 0.9794, 0.8494], ["O", 0.5841, 0.2157, 0.6703], ["Dy", 0.3789, 0.5111, 0.8247], ["O", 0.1858, 0.7492, 0.7671], ["O", 0.7784, 0.5719, 0.6268], ["Y", 0.0094, 0.3481, 0.7067]]}, "definitions": "The barrier for holes is the channel's valence edge less the insulator's, and that for electrons is the insulator's conduction edge less the channel's. By our own rule, the glass's valence edge passes over one filled level for every 20 anions, which in oxides usually puts it 0.2 to 0.7 eV under the highest, and with nitrogen can put it further. Its conduction edge passes over up to as many empty levels that are spread over fewer than ten atoms.", "run_times": ["r²SCAN and HSE06 on the channel's crystal in our DFT code (4 atoms): 11 s on 16 vCPUs (Intel Xeon).", "melt, quench and vibrations of the glass with PET-MAD, 6 runs (97 atoms): 1,072 to 1,913 s each on 4 vCPUs (AMD EPYC, Intel Xeon).", "r²SCAN relaxation of the glass in our DFT code, 6 runs (97 atoms): 138 to 640 s each on 16 vCPUs (AMD EPYC, Intel Xeon).", "levels of the glass in our DFT code, once with HSE06 and twice with dielectric-dependent PBE0, 6 runs (97 atoms): 222 to 451 s each on 16 vCPUs (AMD EPYC, Intel Xeon).", "melt and quench of the insulator on the channel with PET-MAD, 10 runs (281 atoms): 1,366 to 1,872 s each on 16 vCPUs (AMD EPYC, Intel Xeon).", "r²SCAN relaxation of the stack in our DFT code, 10 runs (371 atoms): 379 to 1,293 s each on 16 vCPUs (AMD EPYC, Intel Xeon)."]}